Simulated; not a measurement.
{"formula": "Sc5Co2AuIn2", "space_group": "P4/mbm", "property": "relaxed structure and formation energy", "method": {"name": "r²SCAN", "program": "our DFT code", "known_error": "On magnetic metals in our tests, it missed measured formation enthalpies by 0.08 eV per atom and volumes by 2% on average. Its competing phases and elements may have used any of our builds. Put on one zero, their energies agreed within 0.13 meV per atom in nine of ten, but about one magnetic run in fifty ended in another state."}, "notes": ["A learned potential took the relaxation's first steps, and DFT finished it. No distortion of lower symmetry was looked for, except any that an order of spins or orbitals brings, so the crystal may be unstable against one.", "The values with spin–orbit coupling rest on a further run, with no atom moved and the spins started along c. All the others leave it out. In our tests on six compounds, our DFT code and VASP differed by 0.01 eV per atom on average in the coupling's effect on the formation energy.", "The hull is built from a list of measured and predicted phases of these elements, in the same method. Most of those were relaxed by a learned potential and then loosely by DFT, which in a few left the potential's cell as it was.", "In our tests the cohesive energies of 22 transition metals missed by 0.4 eV per atom on average, and a compound carries its elements' errors in proportion.", "The states at the Fermi level are averaged over about 0.1 eV.", "A label such as Sc1 counts that element's sites, in the structure's order.", "Our list of phases has no other structure of this formula, so none was compared.", "r²SCAN puts the magnetic metals Cr, Fe and Co too low in energy beside many of their compounds, so one that has been made can seem unstable, most of all where that element is among its competing phases. In our tests, the formation energies of CoSb, Co₂P, Zr₂Co, HfCo₂, FeGe, FeSi and Cr₃Si lay about 0.1 to 0.2 eV per atom above measured ones, but those of Pt's alloys with Cr or Fe (CrPt₃, FePt, FePt₃ and Fe₃Pt) lay about as far below.", "r²SCAN can give a metal moments that are too large, or that the real one lacks, and can choose the wrong order."], "caution": "Some of these results are doubtful; see the notes after them.", "structure": {"cell": {"a": 10.935, "c": 3.268}, "sites": [["Sc", "2c", 0, 0.5, 0.5], ["Sc", "8j", 0.073, 0.2052, 0.5], ["Co", "4g", 0.3684, 0.8684, 0], ["Au", "2a", 0, 0, 0], ["In", "4g", 0.1733, 0.6733, 0]], "relaxed_in": "r²SCAN", "before_relaxation": {"source": "a calculated one from the Alexandria database", "space_group": "P4/mbm", "cell": {"a": 10.857, "c": 3.343}, "sites": [["Sc", "2c", 0, 0.5, 0.5], ["Sc", "8j", 0.0743, 0.2061, 0.5], ["Co", "4g", 0.3679, 0.8679, 0], ["Au", "2a", 0, 0, 0], ["In", "4g", 0.1723, 0.6723, 0]]}}, "values": {"formation_energy_eV_per_atom": -0.44, "energy_above_hull_meV_per_atom": 105, "cohesive_energy_eV_per_atom": 4.22, "band_gap_eV": 0.0, "states_at_fermi_level_per_eV_per_atom": 0.54, "unenhanced_sommerfeld_coefficient_mJ_per_K2_per_mol_of_atoms": 1.26, "density_g_per_cm3": 6.54, "volume_Å3_per_atom": 19.54, "magnetic_order": "antiferromagnetic", "kind_of_order_is_decided_in_this_method": false, "net_moment_μB_per_formula_unit": 0.0, "formation_energy_with_spin_orbit_eV_per_atom": -0.451, "band_gap_with_spin_orbit_eV": 0.0, "states_at_fermi_level_with_spin_orbit_per_eV_per_atom": 0.54, "dimensions_of_bonding": 3, "is_polar": false, "nearest_neighbours_Å": {"Sc–Co": 2.5, "Sc–Au": 2.89, "Co–In": 3.02}, "neighbours": {"Sc1": "4 Co at 2.61 Å, 4 In at 3.14 Å and 6 Sc (2 at 3.27 and 4 at 3.32 Å)", "Sc2": "2 Co at 2.50 Å (82° apart), 2 Au at 2.89 Å, 4 In (2 at 3.24 and 2 at 3.42 Å) and 6 Sc at 3.27 to 3.43 Å", "Co": "6 Sc (4 at 2.50 and 2 at 2.61 Å), 3 In (1 at 3.02 and 2 at 3.37 Å) and 2 Co at 3.27 Å", "Au": "8 Sc at 2.89 Å and 2 Au at 3.27 Å", "In": "3 Co (1 at 3.02 and 2 at 3.37 Å), 10 Sc (2 at 3.14, 4 at 3.24 and 4 at 3.42 Å) and 2 In at 3.27 Å"}, "lowest_mixture_of_other_formulas": [{"formula": "Sc2CoIn", "space_group": "P4/mmm", "share_of_atoms": 0.8, "formation_energy_eV_per_atom": -0.466, "structure_is_from": "OQMD"}, {"formula": "ScAu", "space_group": "Cmcm", "share_of_atoms": 0.2, "formation_energy_eV_per_atom": -0.86, "structure_is_by_analogy": true}], "energy_above_that_mixture_meV_per_atom": 105}, "notes_on_the_results": {"notes": ["The formation energy is relative to hcp Sc (ferromagnetic in r²SCAN, unlike the real metal; the moments lower that metal by about 40 meV per Sc atom), ferromagnetic fcc Co (lower in r²SCAN than its usual form), fcc Au and tetragonal In.", "The ScAu in the mixture lies 5 meV per atom below a measured form, which is in space group Pm-3m (COD 1510291).", "The magnetic order is undecided, since the lowest states are too close to rank with confidence."]}, "run_times": {"relaxation_and_ground_state": ["The learned potential PET-OMat, first guess at the structure, which DFT may not use (20 atoms): 10 s on 4 vCPUs (AMD EPYC).", "Our DFT code, r²SCAN single point, 2 runs (20 atoms): 23 s (108 k-points, light settings) and 44 s (32 k-points, spin-polarised) on 4 vCPUs (Intel Xeon).", "Our DFT code, r²SCAN single point, 10 runs: from 9 s (20 atoms, 112 k-points, spin-polarised, light settings) to 3.3 min (40 atoms, 128 k-points, spin-polarised) on 16 vCPUs, summing to 7.5 min.", "Our DFT code, r²SCAN relaxation, 5 runs: from 21 s (20 atoms, 256 k-points, 4 steps) to 4.6 min (40 atoms, 128 k-points, spin-polarised, 4 steps) on 16 vCPUs, summing to 7.0 min.", "Our DFT code, r²SCAN single point, 5 runs (40 atoms, spin-polarised, light settings): from 2.9 min to 15 min (both of those: 54 k-points) on 16 vCPUs, summing to 39 min.", "Our DFT code, r²SCAN single point with band energies (40 atoms, 128 k-points, bands at 90 k-points, spin-polarised): 2.2 min on 16 vCPUs (AMD EPYC).", "Our DFT code, r²SCAN single point with density of states (40 atoms, 36 k-points, 288-point k-mesh for the density of states, spin-polarised): 64 s on 16 vCPUs (AMD EPYC).", "Our DFT code, r²SCAN+SOC single point with density of states (40 atoms, 36 k-points, 288-point k-mesh for the density of states): 5.5 min on 16 vCPUs (AMD EPYC).", "Together these used 17 vCPU-hours."]}}